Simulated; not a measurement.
{"formula": "In6IBr5", "space_group": "C2/m", "property": "relaxed structure and formation energy", "method": {"name": "r²SCAN+rVV10", "program": "our DFT code"}, "notes": ["The values with spin–orbit coupling rest on a further run, with no atom moved. All the others leave it out. In our tests on six compounds, our DFT code and VASP differed by 0.01 eV per atom on average in the coupling's effect on the formation energy.", "The hull is built from a list of measured and predicted phases of these elements, in the same method. Most of those were relaxed by a learned potential and then loosely by DFT, which in a few left the potential's cell as it was.", "A label such as In1 counts that element's sites, in the structure's order.", "The formation energy is relative to fcc In, solid I₂ and solid Br₂.", "Our list of phases has no other structure of this formula, so none was compared."], "caution": "Some of these results are doubtful; see the notes after them.", "structure": {"cell": {"a": 7.282, "b": 15.472, "c": 8.022, "beta": 115.71}, "sites": [["In", "4i", 0.3015, 0, 0.7777], ["In", "8j", 0.2195, 0.3277, 0.7214], ["I", "2a", 0, 0, 0], ["Br", "2d", 0, 0.5, 0.5], ["Br", "4g", 0, 0.3072, 0], ["Br", "4h", 0, 0.1321, 0.5]], "relaxed_in": "r²SCAN+rVV10", "before_relaxation": {"source": "a calculated one from the Alexandria database", "space_group": "C2/m", "cell": {"a": 8.226, "b": 14.348, "c": 8.264, "beta": 109.72}, "sites": [["In", "4i", 0.259, 0, 0.7441], ["In", "8j", 0.242, 0.3279, 0.7447], ["I", "2a", 0, 0, 0], ["Br", "2d", 0, 0.5, 0.5], ["Br", "4g", 0, 0.3278, 0], ["Br", "4h", 0, 0.1583, 0.5]]}}, "values": {"formation_energy_eV_per_atom": -0.641, "energy_above_hull_meV_per_atom": 63, "cohesive_energy_eV_per_atom": 2.7, "band_gap_eV": 0.85, "gap_is_direct": true, "least_direct_gap_eV": 0.85, "density_g_per_cm3": 4.96, "volume_Å3_per_atom": 33.93, "magnetic_order": "none", "formation_energy_with_spin_orbit_eV_per_atom": -0.631, "band_gap_with_spin_orbit_eV": 0.82, "least_direct_gap_with_spin_orbit_eV": 0.82, "dimensions_of_bonding": 3, "is_polar": false, "nearest_neighbours_Å": {"In–Br": 3.09, "In–I": 3.38}, "neighbours": {"In1": "5 Br (2 at 3.12, 1 at 3.14 and 2 at 3.45 Å), 1 I at 3.38 Å and 1 In at 3.48 Å [InBr₅I octahedron, uneven bonds, angles 79 to 119°]", "In2": "5 Br at 3.09 to 3.52 Å, 1 I at 3.51 Å and 1 In at 3.60 Å [InBr₅I octahedron, uneven bonds, angles 75 to 115°]", "I": "6 In (2 at 3.38 and 4 at 3.51 Å)", "Br1": "6 In (2 at 3.14 and 4 at 3.22 Å)", "Br2": "6 In (2 at 3.09, 2 at 3.28 and 2 at 3.45 Å)", "Br3": "6 In (2 at 3.12, 2 at 3.30 and 2 at 3.52 Å)"}, "lowest_mixture_of_other_formulas": [{"formula": "InBr", "space_group": "Cmcm", "share_of_atoms": 0.833, "formation_energy_eV_per_atom": -0.741, "structure_is_from": "the Materials Project"}, {"formula": "InI", "space_group": "Cmcm", "share_of_atoms": 0.167, "formation_energy_eV_per_atom": -0.522, "structure_is_from": "the Materials Project"}], "energy_above_that_mixture_meV_per_atom": 63}, "notes_on_the_results": {"notes": ["DFT reaches this structure both by itself and after a learned potential has taken the relaxation's first steps. No distortion of lower symmetry was looked for, except any that an order of spins or orbitals brings, so the crystal may be unstable against one.", "The crystal's relaxation moved far from the starting structure.", "Through its 1 I and 5 Br, each In shares edges with 12 In, and corners with 6 In (In–Br/I–In 158 to 180°).", "No moments survive from a start with parallel spins.", "The band gap is direct, at Γ.", "At its size, the gap in r²SCAN+rVV10 is typically 20 to 40% too narrow, by our tests, and can be under half the real one."], "on_the_method": {"known_error": "On compounds with a large volume per atom in our tests, it missed measured formation enthalpies by 0.06 eV per atom and volumes by 1.7% on average. Its competing phases and elements may have used any of our builds. Put on one zero, their energies agreed within 0.13 meV per atom in nine of ten, but about one magnetic run in fifty ended in another state."}}, "run_times": {"relaxation_and_ground_state": ["The learned potential PET-MAD, first guess at the structure, which DFT may not use (12 atoms): 17 s on 4 vCPUs (AMD EPYC).", "Our DFT code, r²SCAN+rVV10 single point, 3 runs (12 atoms): from 12 s (3×3×3 k-mesh, spin-polarised) to 13 s (36 k-points) on 4 vCPUs (Intel Xeon), summing to 38 s.", "Our DFT code, r²SCAN+rVV10 relaxation, 6 runs (12 atoms): from 7 s (40 k-points, 2 steps) to 29 s (48 k-points, 8 steps) on 16 vCPUs (Intel Xeon), summing to 90 s.", "Our DFT code, r²SCAN+rVV10 single point with band energies (12 atoms, 60 k-points, bands at 127 k-points): 14 s on 16 vCPUs (Intel Xeon).", "Our DFT code, r²SCAN+rVV10 single point with band energies (12 atoms, 60 k-points, bands at 5 k-points): 33 s on 4 vCPUs (Intel Xeon).", "Our DFT code, r²SCAN+rVV10+SOC single point with band energies (12 atoms, 36 k-points, bands at 8 k-points): 12 s on 16 vCPUs (Intel Xeon).", "Together these used 37 vCPU-minutes."]}}